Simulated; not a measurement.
{"step": "NH3* → NH2* + H*", "covered_by": "CO*, 10 in the cell, or 9.9 a nm²", "face": "Rh(111)", "about": "Part of a network of reactions for the thermal atomic layer deposition of Rh on itself. The slab was cut from the crystal at rev-vdW-DF2's lattice (a = 3.811 Å), and is 6.6 Å thick, with its lowest 50% of atoms held. In rev-vdW-DF2's tests of this slab with Cl, CO and an adatom, a finer k-mesh than the energies' moved an energy of adsorption by up to 0.01 eV (0.6%), a wider cell (where the site was the same) by 0.04 eV (2.1%), and more held layers by 0.06 eV (3.0%), where the percentages are of those energies' mean size. The clean slab has no moment in rev-vdW-DF2, but r²SCAN+rVV10 has a magnetic state that is 3 meV an atom lower, which isn't used.", "method": "Plane-wave PAW DFT in our DFT code. rev-vdW-DF2 made the structures and vibrations, from starts that learned potentials proposed, and r²SCAN+rVV10, optB88-vdW and RPBE are single points on those structures. optB88-vdW is close kin to rev-vdW-DF2, so their agreement shows little. RPBE has no dispersion, so it binds large fragments too weakly, to the slab and to each other. A star marks what is adsorbed. Energies are electronic, with no zero-point energy unless they say so. PET-MAD ran with D3 dispersion. The slab is Rh64, with its lowest 32 atoms held, in a cell of 1.01 nm² by 22.5 Å, with a dipole correction. Its k-mesh is 2×2 shifted for structures and 3×3 shifted for energies, which are extrapolated from a Gaussian smearing of 0.2 eV. Each energy had a search for lower electronic states. rev-vdW-DF2's also tested for a magnet, and the other methods have spin only where it found one. In a bond or a structure the slab's atoms are marked (s) and the layer's (l), and z is from the slab's highest atom under the layer alone. Atoms count as bonded within 1.22 times the sum of their covalent radii plus 0.1 Å, and hollows of different stacking aren't told apart. Wavenumbers are with the slab held still, so by the reduced mass the stretch of a bond to one of its atoms is too low, by up to about half where that atom is much the lighter. The layer is held still too, so the stretch of a heavy atom's bond to one of its light atoms can be several times too low. The layer's copies are spectators, and whatever the equation names is added to them. Every structure has that same count, which stay whole on the slab but are arranged anew, and its energy is taken against the layer alone, as its own search arranged it, which needn't be the lowest way. What is added can squeeze the spectators into the rest of a small cell, which can cost more than on a wide face at this coverage. Only a metal atom that is added, bare or in a complex, may bond to spectators, and not if one of its ligands is their like. Any other bond to one counts as another species, and so as another step. Whether such a layer would form, or last at a process's temperature, isn't tested here. Each reactant and product is at its lowest found, in a cell of its own with the whole layer.", "the_layer_alone_in_rev-vdW-DF2": {"copies_by_their_bonds": {"C to 3 Rh": 6, "C to 2 Rh": 2, "C to 1 Rh": 2}}, "search": "The learned potential PET-MAD began 18 scans and 40 guesses with the bonds half made, tried tops in 112 further arrangements of the spectators, and refined the lowest. DFT tried 2 of its lowest paths, and a lower one may exist. Moves between sites, of the spectators too, are taken to be faster than the step.", "known_errors": ["Against 15 barriers of small molecules on Ru, Rh, Ir and NiAl, derived from measurements (three are those of functionals that match molecular beams, one of them RPBE), the mean absolute error was 0.41 eV (46% of the mean size) in rev-vdW-DF2, 0.50 (55%) in r²SCAN+rVV10, 0.35 (39%) in optB88-vdW and 0.16 (18%) in RPBE. On average rev-vdW-DF2 put the 7 from the gas 0.56 eV (77%) too low, the 5 splittings on the surface 0.29 eV (31%) too low and the 3 recombinations 0.28 eV (22%) too high. In rev-vdW-DF2, 29 differences between them of over 0.2 eV (0.87 on average) were 58% off, and 86% had the right sign. So rev-vdW-DF2 missed our pass mark (0.2 eV and 25%, with differences under 50% off and 85% right in sign). RPBE met it. Trends between faces are barely tested. No measured case had a halogen, a precursor or a large ligand, or was on Mo or a silicide.", "That check is of clean faces. Among spectators only two values were checked, water's binding among O on Ru and CO's barrier to burning among O on Rh (with 0.44 of a layer, against the measured 0.5), and the mean absolute error was 0.18 eV (20% of the mean size) in rev-vdW-DF2, 0.33 (37%) in r²SCAN+rVV10, 0.18 (21%) in optB88-vdW and 0.27 (30%) in RPBE. These are too few for a pass.", "A lower arrangement may exist. A fragment that is no step's reactant has seldom had such a start.", "Of 161 random states and tops on covered faces, a search twice as long from another seed found one lower by over 0.1 eV for 29 (18%), by 1.12 eV at most, and only a higher one for 25. It found one for 1 of the 2 that had none.", "In 14 random cases with no spin in the narrower cells, VASP's r²SCAN+rVV10 gave the saddles' heights over their two ends within 0.008 eV of this program's on average (1.0% of their mean size), and 0.04 eV at worst."], "outcome": "The top is a saddle that was converged on DFT's forces, with a negative curvature along its mode. DFT relaxations from its two sides gave the structures before and after it. Those could stop at 0.05 eV/Å, so either may be a shelf and no true minimum.", "top_above_the_reactants_eV": {"covered": {"rev-vdW-DF2": 1.98, "r²SCAN+rVV10": 2.09, "optB88-vdW": 2.02, "RPBE": 2.07, "range": "0.11 eV, 5% of their mean size (0.11 eV without RPBE)"}, "clean": {"rev-vdW-DF2": 1.37, "r²SCAN+rVV10": 1.38, "optB88-vdW": 1.42, "RPBE": 1.52}}, "top_above_the_free_molecule_eV": {"covered": {"rev-vdW-DF2": 0.44, "r²SCAN+rVV10": 0.32, "optB88-vdW": 0.48, "RPBE": 1.51, "range": "1.19 eV, 173% of their mean size (0.16 eV without RPBE)", "signs": "agree"}, "clean": {"rev-vdW-DF2": 0.23, "r²SCAN+rVV10": 0.12, "optB88-vdW": 0.29, "RPBE": 0.93}}, "top_above_the_products_eV": {"covered": {"rev-vdW-DF2": 0.87, "r²SCAN+rVV10": 1.06, "optB88-vdW": 0.94, "RPBE": 0.97, "range": "0.19 eV, 20% of their mean size (0.19 eV without RPBE)"}, "clean": {"rev-vdW-DF2": 1.23, "r²SCAN+rVV10": 1.33, "optB88-vdW": 1.24, "RPBE": 1.22}}, "reaction_energy_eV": {"covered": {"rev-vdW-DF2": 1.11, "r²SCAN+rVV10": 1.03, "optB88-vdW": 1.07, "RPBE": 1.1, "range": "0.08 eV, 7% of their mean size (0.08 eV without RPBE)", "signs": "agree"}, "clean": {"rev-vdW-DF2": 0.13, "r²SCAN+rVV10": 0.05, "optB88-vdW": 0.19, "RPBE": 0.29}}, "rise_of_the_top_from_the_clean_face_eV": {"rev-vdW-DF2": 0.21, "r²SCAN+rVV10": 0.2, "optB88-vdW": 0.19, "RPBE": 0.58, "range": "0.39 eV, 132% of their mean size (0.02 eV without RPBE)", "signs": "agree"}, "rates": {"about": "By transition-state theory, at kT/h over the highest in free energy of the top and the two sides, with no tunnelling, diffusion or count of equivalent paths. Where two fragments meet, a constant is per site, and is to be multiplied by both coverages. The adsorbate's atoms vibrate harmonically on a rigid slab, with imaginary modes and those under 50 cm⁻¹ raised to that, which understates the entropy of what is loosely bound. They leave out the layer's own vibrations and the entropy of its arrangements.", "°C": [200, 300, 400], "forward": {"rev-vdW-DF2_zero_point_change_to_the_top_eV": -0.29, "rev-vdW-DF2_prefactor_over_the_top_at_300_°C_per_s": "1.1e+13", "log10_rate_constant_per_s": {"rev-vdW-DF2": [-5.0, -1.8, 0.5], "r²SCAN+rVV10": [-6.2, -2.7, -0.3], "optB88-vdW": [-5.4, -2.1, 0.2], "RPBE": [-6.0, -2.6, -0.2], "range": [1.2, 0.9, 0.8], "range_without_RPBE": [1.2, 0.9, 0.8]}}, "backward": {"rev-vdW-DF2_zero_point_change_to_the_top_eV": -0.12, "rev-vdW-DF2_prefactor_over_the_top_at_300_°C_per_s": "2.7e+13", "log10_rate_constant_per_s": {"rev-vdW-DF2": [5.3, 6.8, 7.9], "r²SCAN+rVV10": [3.3, 5.2, 6.5], "optB88-vdW": [4.5, 6.2, 7.3], "RPBE": [4.2, 5.9, 7.1], "range": [2.0, 1.6, 1.4], "range_without_RPBE": [2.0, 1.6, 1.4]}}, "from_the_gas": {"about": "Of an ideal gas that is trapped at every collision, and then either leaves or takes this step, on 15 sites a nm². It assumes a free way to where the path begins, which may be a ready hole in the layer, so the real chance may be orders of magnitude lower.", "collisions_per_site_and_s_at_10_Pa": [20000.0, 18000.0, 16000.0], "log10_chance_per_collision_if_the_way_in_is_free": {"rev-vdW-DF2": [-6.5, -5.8, -5.3], "r²SCAN+rVV10": [-5.1, -4.7, -4.3], "optB88-vdW": [-6.9, -6.1, -5.6], "RPBE": [-17.8, -15.2, -13.3], "range": [12.7, 10.5, 9.0], "range_without_RPBE": [1.8, 1.4, 1.3]}}}, "in_rev-vdW-DF2": {"apart": {"NH3*": "N to 1 Rh", "H*": "H to 3 Rh", "NH2*": "N to 2 Rh"}, "along_the_path": {"before": {"eV_against_the_top_on_the_structures_mesh": -1.87, "parting_N1–H3_Å": 1.02, "bonded": "N to 1 Rh"}, "top": {"eV_against_the_top_on_the_structures_mesh": 0.0, "parting_N1–H3_Å": 1.74, "bonded": "N to 1 Rh; H to 2 Rh"}, "after": {"eV_against_the_top_on_the_structures_mesh": -0.42, "parting_N1–H3_Å": 3.23, "bonded": "N to 1 Rh; H to 3 Rh"}}, "at_the_top": {"bonds_to_the_slab_Å": {"N1–Rh(s)": [1.97], "H3–Rh(s)": [1.84, 1.86]}, "own_bonds_Å": {"N1–H2": 1.02, "N1–H4": 1.02}, "bader_charge_e": -0.04, "bader_charges_e": {"N1": -0.92, "H2": 0.42, "H3": 0.05, "H4": 0.42}, "work_function_eV": {"the_layer_alone": 7.07, "with_it": 6.7}, "wavenumbers_cm-1": "880i 190 268 342 474 506 518 772 939 1490 3340 3463", "to_the_nearest_spectators_Å": ["H2–O(l) 2.21", "H4–O(l) 2.22", "H4–O(l) 2.56"], "structure_Å": "N1 0.00 0.00 1.82; H2 -0.85 0.05 2.39; H3 0.01 -1.58 1.10; H4 0.85 0.06 2.39; Rh(s) 0.00 0.34 -0.12; Rh(s) -1.33 -2.00 -0.12; Rh(s) 1.34 -2.00 -0.11; O(l) -2.66 -1.20 2.47; O(l) 2.68 -1.20 2.47; O(l) 2.64 1.88 2.53"}}, "run_times": ["a search for a fragment's layers with the learned potential PET-MAD (104 atoms): 1,546 s on 16 vCPUs (AMD EPYC).", "anneals by molecular dynamics, and relaxations with a learned potential, and not DFT (84 atoms): 80 s on one shared H100.", "relaxations with a learned potential, and not DFT (84 atoms): 2 s on one shared H100.", "rev-vdW-DF2 relaxation of a slab in our DFT code, 4 runs (84 atoms): 51 to 101 s each on 16 vCPUs (AMD EPYC).", "rev-vdW-DF2 single point on a slab in our DFT code, with a search for lower electronic states, 4 runs (84 to 88 atoms): 41 to 486 s each on 16 vCPUs (AMD EPYC, Intel Xeon).", "a search for a fragment's poses with the learned potential PET-MAD (68 atoms): 59 s on 16 vCPUs (AMD EPYC).", "a search for a step's saddles with the learned potential PET-MAD, 2 runs (68 to 88 atoms): 921 to 2,199 s each on 16 vCPUs (AMD EPYC).", "a search for a fragment's poses among spectators with the learned potential PET-MAD (88 atoms): 226 s on 16 vCPUs (AMD EPYC).", "rev-vdW-DF2 search for a saddle and its ends in our DFT code, with the learned potential PET-MAD choosing the steps (88 atoms): 578 s on 16 vCPUs (AMD EPYC).", "r²SCAN+rVV10 single point on a slab in our DFT code, with a search for lower electronic states, 2 runs (84 to 88 atoms): 127 to 245 s each on 16 vCPUs (AMD EPYC, Intel Xeon).", "optB88-vdW single point on a slab in our DFT code, with a search for lower electronic states, 2 runs (84 to 88 atoms): 44 to 64 s each on 16 vCPUs (AMD EPYC, Intel Xeon).", "RPBE single point on a slab in our DFT code, with a search for lower electronic states, 2 runs (84 to 88 atoms): 44 to 76 s each on 16 vCPUs (AMD EPYC, Intel Xeon).", "rev-vdW-DF2 force constants of an adsorbate by finite differences in our DFT code (88 atoms): 978 s on 16 vCPUs (Intel Xeon)."]}